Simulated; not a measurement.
{"formula": "Hf2Pt3", "space_group": "I4/mmm", "property": "phonon-limited electrical resistivity", "method": {"name": "An attempt at harmonic phonons and their coupling to the electrons by linear response in r²SCAN, without spin–orbit coupling", "program": "dft", "known_error": "In our tests, several metals that have been made had an imaginary phonon in PBEsol, and of the 48 that didn't, three had one in r²SCAN."}, "values": {"resistivity_300K_microohm_cm": null}, "structure": {"cell": {"a": 3.463, "c": 14.693}, "sites": [["Hf", "4e", 0, 0, 0.3891], ["Pt", "2a", 0, 0, 0], ["Pt", "4e", 0, 0, 0.1945]], "relaxed_in": "r²SCAN", "starting_structure": "a calculated one from the Materials Project"}, "ground_state": {"method": "r²SCAN", "program": "dft", "energy_above_hull_meV_per_atom": 15, "magnetic_order": "none"}, "notes_on_the_results": {"notes": ["No value is given. In r²SCAN it has an imaginary harmonic phonon, of 3.4i meV at q = (0.4, 0.4, 0) in the reciprocal axes of the cell that is given. The crystal may distort, or be held by its atoms' own motion, or the functional may be wrong. A mode this small can also come from too few k-points. In that phonon, Pt has 90% of the atoms' mean square displacement and Hf 10%. That displacement is 100% in the plane of a and b. Of the mean square motion between Pt and its nearest neighbours (Hf and Pt), 12% is along the bonds and the rest across them. Spin–orbit coupling is left out, which may matter with Pt."]}, "run_times": {"this_property": ["r²SCAN single point, 2 runs (5 atoms): 3 s (100 k-points) and 6 s (1,125 k-points) on 4 vCPUs (Intel Xeon 6975P-C).", "r²SCAN relaxation (5 atoms, 512 k-points, 3 steps): 12 s on 4 vCPUs (Intel Xeon 6975P-C).", "r²SCAN DFPT electron–phonon coupling with its ground state, Boltzmann resistivity and Eliashberg equations, stopped early after an imaginary phonon (5 atoms, 200 k-points, 25-point q-mesh): 46 s on 60 vCPUs (AMD EPYC).", "Together these used 47 vCPU-minutes."]}}